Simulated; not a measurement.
{"formula": "MgCu14Si", "space_group": "Amm2", "property": "plasma frequency and Fermi velocity", "method": {"name": "r²SCAN", "program": "The DFT code and BoltzTraP2 26.3.1", "known_error": "In our tests on 28 metals, its plasma frequencies missed the measured ones by 13% in the median and were mostly too high, most of all in the magnets Fe and FeSn, at 1.7 and 2.6 times the measured."}, "notes": ["BoltzTraP2 interpolated the bands from 3376 irreducible k-points. The sums over the Fermi surface are at 300 K, without spin–orbit coupling. The plasma frequency is Drude's, unscreened. All electrons are taken to have one mean free path λ, which isn't calculated. Correlations that make electrons heavier are left out."], "structure": {"cell": {"a": 8.301, "b": 5.263, "c": 8.68}, "sites": [["Mg", "2a", 0, 0, 0], ["Cu", "2b", 0.5, 0, 0.1477], ["Cu", "2b", 0.5, 0, 0.6476], ["Cu", "4c", 0.246, 0, 0.3218], ["Cu", "4c", 0.2587, 0, 0.8219], ["Cu", "4d", 0, 0.2455, 0.7483], ["Cu", "4e", 0.5, 0.2459, 0.3977], ["Cu", "8f", 0.254, 0.2455, 0.5728], ["Si", "2a", 0, 0, 0.5013]], "relaxed_in": "r²SCAN", "starting_structure": "a calculated one from the Alexandria database"}, "values": {"plasma_frequency_eV": 5.8, "rms_fermi_velocity_1e5_m_per_s": 6.92, "resistivity_times_mean_free_path_1e-16_ohm_m2": 10.9, "lowest_plasma_frequency_eV": 5.45, "highest_plasma_frequency_eV": 6.16, "resistivity_times_mean_free_path_along_best_axis_1e-16_ohm_m2": 9.93, "resistivity_times_mean_free_path_along_worst_axis_1e-16_ohm_m2": 12.0}, "ground_state": {"method": "r²SCAN", "program": "dft", "energy_above_hull_meV_per_atom": 61, "magnetic_order": "none"}, "notes_on_the_results": {"notes": ["The plasma frequency is 6.16 eV along a, 5.77 along c and 5.45 along b, with a root mean square of 5.80. On their own k-mesh, these sums have 0.32 states per eV and atom at the Fermi level.", "The resistivity times λ is 9.93 × 10⁻¹⁶ Ω m² along a, 11.1 along c and 12.0 along b, with a harmonic mean of 10.9."]}, "run_times": {"this_property": ["r²SCAN single point with band energies, 17 runs (16 atoms, 256 k-points): from 21 s (bands at 78 k-points) to 2.4 min (bands at 320 k-points) on 16 vCPUs, summing to 21 min.", "BoltzTraP2, band interpolation and Boltzmann transport, 4 runs (16 atoms, 6 bands): from 6 s (200 irreducible k-points) to 13 s (1,248 irreducible k-points) on 4 vCPUs (AMD EPYC), summing to 37 s.", "BoltzTraP2, band interpolation and Boltzmann transport (16 atoms, 6 bands, 3,376 irreducible k-points): 40 s on 32 vCPUs (AMD EPYC).", "Together these used 6.1 vCPU-hours."]}}